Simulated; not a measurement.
{"formula": "C11H19NO6", "space_group": "P-1", "property": "band gap", "method": {"name": "HSE06, without phonons or spin–orbit coupling, but for the values that name the coupling", "program": "dft", "known_error": "In our tests on crystals of molecules or rare-gas atoms, HSE06's gap was 2 to 4.6 eV narrower than our G₀W₀'s and 3.8 narrower than one measured band gap, though 0.3 above one edge of absorption."}, "notes": ["Coordinates of k are in the reciprocal axes of the conventional cell."], "values": {"band_gap_eV": 6.46, "gap_type": "direct", "valence_top_at": "Γ", "conduction_bottom_at": "Γ", "least_direct_gap_eV": 6.46, "band_gap_with_spin_orbit_eV": 6.46}, "structure": {"cell": {"a": 7.445, "b": 8.403, "c": 9.484, "alpha": 91.47, "beta": 94.13, "gamma": 96.94}, "sites": [["C", "2i", 0.1241, 0.1499, 0.3057], ["C", "2i", 0.1764, 0.3253, 0.8063], ["C", "2i", 0.2004, 0.0111, 0.3772], ["C", "2i", 0.213, 0.1531, 0.8221], ["C", "2i", 0.2224, 0.6006, 0.9253], ["C", "2i", 0.2275, 0.5732, 0.6638], ["C", "2i", 0.2515, 0.4254, 0.9398], ["C", "2i", 0.253, 0.3949, 0.6731], ["C", "2i", 0.2808, 0.7013, 0.0608], ["C", "2i", 0.2998, 0.6398, 0.5306], ["C", "2i", 0.3101, 0.67, 0.7958], ["H", "2i", -0.0064, 0.1647, 0.3464], ["H", "2i", 0.028, 0.3237, 0.7979], ["H", "2i", 0.0755, 0.6076, 0.9084], ["H", "2i", 0.0808, 0.5794, 0.6525], ["H", "2i", 0.1019, 0.1282, 0.1914], ["H", "2i", 0.1082, 0.8998, 0.3592], ["H", "2i", 0.1901, 0.3757, 0.0323], ["H", "2i", 0.1873, 0.3284, 0.5792], ["H", "2i", 0.2046, -0.013, 0.9612], ["H", "2i", 0.215, 0.2614, 0.3271], ["H", "2i", 0.2261, 0.0341, 0.4911], ["H", "2i", 0.2663, 0.6102, 0.3245], ["H", "2i", 0.2906, 0.7961, 0.7867], ["H", "2i", 0.3544, 0.9435, 0.213], ["H", "2i", 0.397, 0.4174, 0.9557], ["H", "2i", 0.3975, 0.3816, 0.6761], ["H", "2i", 0.4298, 0.8927, 0.3734], ["H", "2i", 0.4567, 0.6629, 0.8079], ["H", "2i", 0.4668, 0.084, 0.3338], ["O", "2i", 0.1643, 0.0952, 0.9435], ["O", "2i", 0.2145, 0.5694, 0.415], ["O", "2i", 0.2797, 0.076, 0.733], ["O", "2i", 0.2865, 0.8521, 0.055], ["O", "2i", 0.3173, 0.6297, 0.1721], ["O", "2i", 0.4249, 0.7494, 0.5285], ["N", "2i", 0.3749, 0.9826, 0.32]], "relaxed_in": "r²SCAN+rVV10", "starting_structure": "a measured one from the Crystallography Open Database"}, "ground_state": {"method": "r²SCAN+rVV10", "program": "dft", "energy_above_hull_meV_per_atom": 96, "band_gap_eV": 5.14, "magnetic_order": "none"}, "notes_on_the_results": {"notes": ["The conduction bands are as low at the zone-boundary point k = (0, 0.5, 0), to within 0.01 eV.", "Spin–orbit coupling doesn't change the gap in r²SCAN on this structure, and so is taken not to change HSE06's."]}, "run_times": {"this_property": ["HSE06 single point with band energies (74 atoms, 12 k-points, bands at 8 k-points): 80 s on 16 vCPUs (Intel Xeon).", "r²SCAN single point, 2 runs (74 atoms): 10 s (72 k-points) and 14 s (20 k-points) on 16 vCPUs.", "r²SCAN single point with band energies, 3 runs (74 atoms, 20 k-points): from 8 s (bands at 30 k-points) to 35 s (bands at 67 k-points) on 16 vCPUs, summing to 59 s.", "r²SCAN+SOC single point with band energies (74 atoms, 20 k-points, with a search for the band edges over many further k-points): 59 s on 16 vCPUs (Intel Xeon).", "Together these used 59 vCPU-minutes.", "Of these, the runs added for a study of the band edges with spin–orbit coupling (methods run: r²SCAN, r²SCAN+SOC) used 38 vCPU-minutes.", "A calculation may also rest on runs that weren't added for it."]}}